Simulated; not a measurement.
{"material": "amorphous Ta₀.₈Ca₀.₂O₁.₆N₀.₄ on GaN", "family": "amorphous insulators on GaN and silicon carbide", "design": {"channel": "GaN", "host": "Ta", "guest": "Ca", "share": 0.2, "nitrogen": 0.2}, "what": "one cell of amorphous Ta₀.₈Ca₀.₂O₁.₆N₀.₄", "formula": "Ca7Ta28N14O56", "method": "Quenched from the melt with the learned potential PET-MAD, which also gave the vibrations, and relaxed with its cell in r²SCAN (our DFT code). The gap with vibrations is from one snapshot, so its difference from the gap at rest is noisy. A gap is at Γ. It passes over one filled level for every 20 anions, and up to as many empty ones that are spread over fewer than ten atoms. The optical permittivity is from r²SCAN in VASP.", "check_against_measurements": {"summary": "Barriers for holes were compared with 18 photoemission values from three groups, mostly of simple oxides on GaN. A change of insulator within one group's values was 0.63 eV off, against 1.03 eV for predicting no change, but among the metal oxides alone it was hardly better than predicting no change. Barriers for electrons failed the same check (1.6 eV off, no better than no change), and oxynitrides, the interface's own dipole and the other properties are unchecked.", "properties": {"barrier for holes": {"bar": "missed, with an error in a change of 0.63 eV, where 0.5 was allowed and predicting no change gives 1.03", "least_change_taken_as_resolved": "0.65 eV"}}, "failed": {"barrier for electrons": "an error in a change of 1.63 eV, against a bar of 0.50 and 1.60 for predicting no change"}}, "known_limit": "Against 12 measured cases on GaN and SiC, ten of this method's conduction edges were within about 0.8 eV, as often high as low. MgO's was about 3 eV too low, and that of an oxide of Al and Ti 1.5 eV too high. So a change in the barrier for electrons between insulators was no better than predicting none.", "caveats": ["By our own rule, a cell is partly crystallised if its cations' strongest Bragg peak is over half a perfect crystal's. Glassy ones have 0.15 to 0.4 of it, and some lie between.", "The hybrid's gaps of these glasses can miss those of real films by about 2 eV either way. Silica's is 9.9 eV against a measured 8.9 (Afanas'ev and Stesmans, 2000), and MgO's barriers on GaN are 2.3 eV for holes and 0.1 for electrons, against a measured 1.2 and 2.8 (Supardan and colleagues, 2019)."], "quench_ps": 14.4, "partly_crystallised": false, "density_g_cm3": 6.98, "optical_permittivity_zz": 4.294, "gap_ev": {"r2scan": 3.326, "hse06": 4.189, "dielectric_dependent_pbe0": 4.803, "dielectric_dependent_pbe0_with_vibrations": 4.646}, "cations": {"Ca": {"anions_around": 5.857, "median_bond_angstrom": 2.39}, "Ta": {"anions_around": 5.75, "median_bond_angstrom": 1.996}}, "largest_force_left_ev_angstrom": 0.03, "structure_from_learned_potential": {"lattice_angstrom": [[11.518, 0.0, 0.0], [0.0, 11.518, 0.0], [0.0, 0.0, 11.518]], "sites_fractional": [["Ta", 0.961, 0.0608, 0.7899], ["N", 0.0515, 0.044, 0.4383], ["Ta", 0.3018, 0.7547, 0.0105], ["Ta", 0.7462, 0.8545, 0.9675], ["Ca", 0.7087, 0.9079, 0.6831], ["O", 0.8579, 0.7103, 0.3427], ["O", 0.4158, 0.1111, 0.9014], ["Ta", 0.1853, 0.0102, 0.5501], ["Ta", 0.9955, 0.7645, 0.9186], ["O", 0.7999, 0.4809, 0.4032], ["Ta", 0.2429, 0.2522, 0.2108], ["O", 0.0599, 0.8098, 0.2374], ["N", 0.3329, 0.3999, 0.9593], ["O", 0.2621, 0.5888, 0.7694], ["O", 0.6411, 0.8472, 0.3163], ["O", 0.3115, 0.8185, 0.1498], ["O", 0.7802, 0.5762, 0.1718], ["Ta", 0.4422, 0.2552, 0.9859], ["N", 0.1951, 0.4063, 0.1614], ["N", 0.8232, 0.7546, 0.857], ["O", 0.978, 0.2097, 0.8545], ["Ta", 0.907, 0.3445, 0.9224], ["O", 0.1578, 0.7979, 0.95], ["Ca", 0.5007, 0.6925, 0.7814], ["Ca", 0.1403, 0.6794, 0.6295], ["O", 0.43, 0.3473, 0.1532], ["Ta", 0.6469, 0.4328, 0.7945], ["O", 0.8823, 0.6175, 0.5889], ["O", 0.7105, 0.7824, 0.5293], ["O", 0.6423, 0.7557, 0.0606], ["O", 0.2842, 0.0033, 0.3913], ["N", 0.1576, 0.3705, 0.4143], ["O", 0.085, 0.0468, 0.685], ["O", 0.1442, 0.6378, 0.4362], ["Ca", 0.4884, 0.1979, 0.7112], ["N", 0.8738, 0.8345, 0.0813], ["O", 0.539, 0.4002, 0.3572], ["Ta", 0.6779, 0.0017, 0.3424], ["Ca", 0.7507, 0.2926, 0.5045], ["O", 0.5557, 0.15, 0.3312], ["O", 0.9306, 0.2133, 0.5281], ["O", 0.2994, 0.1741, 0.0877], ["Ta", 0.0752, 0.4972, 0.0696], ["Ta", 0.8372, 0.6121, 0.7524], ["O", 0.579, 0.2113, 0.0839], ["Ta", 0.3559, 0.5031, 0.1036], ["O", 0.6153, 0.838, 0.8455], ["N", 0.3147, 0.5592, 0.2669], ["Ta", 0.5066, 0.9687, 0.8835], ["O", 0.4836, 0.5005, 0.763], ["O", 0.6105, 0.9898, 0.0084], ["O", 0.5179, 0.5499, 0.1894], ["O", 0.217, 0.5991, 0.0503], ["Ta", 0.1592, 0.5159, 0.3338], ["Ta", 0.6401, 0.5994, 0.0936], ["O", 0.6611, 0.3333, 0.67], ["O", 0.7206, 0.3349, 0.2248], ["N", 0.361, 0.4874, 0.4929], ["O", 0.3009, 0.3381, 0.6832], ["O", 0.423, 0.6287, 0.0041], ["Ta", 0.3074, 0.3315, 0.5104], ["O", 0.4474, 0.2372, 0.5268], ["O", 0.341, 0.2362, 0.3459], ["O", 0.7316, 0.0915, 0.4838], ["Ta", 0.8645, 0.4307, 0.2555], ["Ta", 0.777, 0.6455, 0.4615], ["N", 0.0092, 0.5367, 0.2437], ["O", 0.4167, 0.7225, 0.3976], ["O", 0.3461, 0.0507, 0.5966], ["O", 0.8375, 0.0707, 0.6884], ["O", 0.9179, 0.3988, 0.0848], ["Ta", 0.4507, 0.5527, 0.3732], ["N", 0.6793, 0.592, 0.7263], ["Ta", 0.9397, 0.7196, 0.1882], ["Ca", 0.9823, 0.006, 0.217], ["O", 0.3909, 0.8469, 0.8984], ["Ta", 0.5658, 0.2879, 0.2438], ["N", 0.5332, 0.3141, 0.8686], ["Ta", 0.0569, 0.2203, 0.4244], ["O", 0.9997, 0.9307, 0.8765], ["O", 0.6092, 0.6218, 0.4251], ["O", 0.0635, 0.4186, 0.926], ["Ta", 0.5472, 0.7978, 0.469], ["O", 0.1876, 0.1972, 0.5327], ["O", 0.5637, 0.0274, 0.7464], ["Ta", 0.7437, 0.1228, 0.0395], ["O", 0.0172, 0.6711, 0.7865], ["O", 0.1084, 0.1737, 0.2581], ["O", 0.499, 0.792, 0.6194], ["N", 0.5318, 0.9693, 0.4568], ["O", 0.1893, 0.8518, 0.5551], ["O", 0.7961, 0.0149, 0.9142], ["N", 0.9942, 0.6438, 0.04], ["Ca", 0.2382, 0.8037, 0.3432], ["O", 0.7087, 0.0612, 0.1947], ["O", 0.9023, 0.8906, 0.5877], ["Ta", 0.8939, 0.0263, 0.5116], ["O", 0.6447, 0.5085, 0.965], ["O", 0.9362, 0.306, 0.3237], ["N", 0.8375, 0.4541, 0.8195], ["Ta", 0.3344, 0.4517, 0.7992], ["O", 0.8912, 0.1313, 0.0917], ["O", 0.7626, 0.2638, 0.9487], ["Ta", 0.4161, 0.0848, 0.4459], ["O", 0.8457, 0.9667, 0.3575]]}, "structure_after_r2scan": {"lattice_angstrom": [[11.568, -0.062, 0.061], [-0.062, 11.542, 0.068], [0.061, 0.068, 11.473]], "sites_fractional": [["Ta", 0.9602, 0.0594, 0.798], ["N", 0.0545, 0.0435, 0.441], ["Ta", 0.3011, 0.7544, 0.007], ["Ta", 0.7495, 0.8563, 0.9673], ["Ca", 0.6966, 0.918, 0.668], ["O", 0.8586, 0.708, 0.3455], ["O", 0.4184, 0.1102, 0.9059], ["Ta", 0.1833, 0.0092, 0.5549], ["Ta", 0.9995, 0.7631, 0.9145], ["O", 0.7959, 0.4795, 0.4042], ["Ta", 0.2436, 0.2546, 0.2113], ["O", 0.0574, 0.8151, 0.2384], ["N", 0.3344, 0.4008, 0.961], ["O", 0.2639, 0.5839, 0.7675], ["O", 0.6446, 0.8481, 0.3157], ["O", 0.3037, 0.8204, 0.1456], ["O", 0.7805, 0.5769, 0.1716], ["Ta", 0.4398, 0.2552, 0.9888], ["N", 0.1913, 0.4077, 0.1623], ["N", 0.8254, 0.7511, 0.8615], ["O", 0.9744, 0.2126, 0.8518], ["Ta", 0.9073, 0.3468, 0.9228], ["O", 0.1643, 0.7914, 0.931], ["Ca", 0.5084, 0.6942, 0.786], ["Ca", 0.1449, 0.6743, 0.6271], ["O", 0.4239, 0.3453, 0.1558], ["Ta", 0.6485, 0.4303, 0.7954], ["O", 0.8846, 0.6166, 0.587], ["O", 0.7079, 0.7794, 0.527], ["O", 0.6396, 0.757, 0.0551], ["O", 0.2838, 0.0041, 0.3921], ["N", 0.1594, 0.3687, 0.4165], ["O", 0.0857, 0.0413, 0.6924], ["O", 0.1475, 0.6358, 0.4315], ["Ca", 0.4815, 0.1996, 0.7134], ["N", 0.8687, 0.8338, 0.0868], ["O", 0.5342, 0.4008, 0.3557], ["Ta", 0.6781, 0.0017, 0.3434], ["Ca", 0.7468, 0.2839, 0.5048], ["O", 0.5598, 0.1538, 0.3385], ["O", 0.9273, 0.2092, 0.5263], ["O", 0.2924, 0.1765, 0.085], ["Ta", 0.0732, 0.4987, 0.0705], ["Ta", 0.8377, 0.6138, 0.7515], ["O", 0.5754, 0.2142, 0.0852], ["Ta", 0.3566, 0.5041, 0.1013], ["O", 0.6229, 0.8462, 0.8405], ["N", 0.3159, 0.5553, 0.2666], ["Ta", 0.5105, 0.9704, 0.8824], ["O", 0.4879, 0.5028, 0.7615], ["O", 0.6148, 0.9933, 0.006], ["O", 0.5174, 0.5478, 0.1846], ["O", 0.2182, 0.5997, 0.0517], ["Ta", 0.1604, 0.5129, 0.3321], ["Ta", 0.6426, 0.6008, 0.092], ["O", 0.6628, 0.3322, 0.6705], ["O", 0.7201, 0.3346, 0.2272], ["N", 0.3626, 0.485, 0.4984], ["O", 0.3042, 0.3332, 0.6861], ["O", 0.4225, 0.6312, 0.001], ["Ta", 0.3083, 0.3287, 0.5128], ["O", 0.4468, 0.2361, 0.5269], ["O", 0.3398, 0.233, 0.3477], ["O", 0.7292, 0.0777, 0.4944], ["Ta", 0.8648, 0.4324, 0.2578], ["Ta", 0.7753, 0.6427, 0.4653], ["N", 0.0087, 0.5377, 0.244], ["O", 0.4135, 0.721, 0.3968], ["O", 0.3441, 0.0494, 0.5985], ["O", 0.8444, 0.0594, 0.69], ["O", 0.9166, 0.4012, 0.0853], ["Ta", 0.4486, 0.5513, 0.3744], ["N", 0.682, 0.5898, 0.722], ["Ta", 0.9398, 0.7211, 0.1911], ["Ca", 0.9848, 0.0082, 0.2115], ["O", 0.3975, 0.8465, 0.8974], ["Ta", 0.5654, 0.289, 0.2447], ["N", 0.5298, 0.3167, 0.8684], ["Ta", 0.0571, 0.2198, 0.4257], ["O", 0.0015, 0.932, 0.89], ["O", 0.6058, 0.6214, 0.4227], ["O", 0.0622, 0.4224, 0.9258], ["Ta", 0.545, 0.7943, 0.4665], ["O", 0.1844, 0.1967, 0.5372], ["O", 0.5607, 0.0329, 0.7426], ["Ta", 0.7434, 0.1261, 0.0398], ["O", 0.0165, 0.673, 0.7802], ["O", 0.1086, 0.1748, 0.26], ["O", 0.5004, 0.7904, 0.6192], ["N", 0.5286, 0.9659, 0.4532], ["O", 0.1885, 0.8513, 0.5558], ["O", 0.8022, 0.0201, 0.9162], ["N", 0.9987, 0.649, 0.0412], ["Ca", 0.2365, 0.8078, 0.3424], ["O", 0.7032, 0.0648, 0.1945], ["O", 0.9036, 0.8824, 0.5807], ["Ta", 0.896, 0.0209, 0.5115], ["O", 0.6464, 0.5123, 0.9627], ["O", 0.9382, 0.3088, 0.3253], ["N", 0.8382, 0.4556, 0.8192], ["Ta", 0.3398, 0.4505, 0.7981], ["O", 0.8897, 0.1371, 0.0925], ["O", 0.7592, 0.2693, 0.9495], ["Ta", 0.4151, 0.083, 0.4475], ["O", 0.8473, 0.9767, 0.3529]]}, "run_times": ["r²SCAN and HSE06 on the channel's crystal in our DFT code (4 atoms): 11 s on 16 vCPUs (Intel Xeon).", "melt, quench and vibrations of the glass with PET-MAD, 6 runs (105 atoms): 1,223 to 2,577 s each on 4 vCPUs (AMD EPYC, Intel Xeon).", "r²SCAN relaxation of the glass in our DFT code, 6 runs (105 atoms): 438 to 1,226 s each on 16 vCPUs (Intel Xeon).", "levels of the glass in our DFT code, once with HSE06 and twice with dielectric-dependent PBE0, 6 runs (105 atoms): 366 to 1,167 s each on 16 vCPUs (Intel Xeon).", "melt and quench of the insulator on the channel with PET-MAD, 10 runs (281 atoms): 784 to 1,726 s each on 16 vCPUs (AMD EPYC, Intel Xeon).", "r²SCAN relaxation of the stack in our DFT code, 10 runs (371 atoms): 532 to 1,180 s each on 16 vCPUs (Intel Xeon)."]}